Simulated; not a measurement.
{"formula": "La2Ti3O9", "space_group": "P2_1", "property": "refractive index and optical absorption", "method": {"name": "r²SCAN by independent particles, moved to HSE06's gap, without excitons, local fields, phonons or spin–orbit coupling", "program": "dft", "known_error": "In our tests on 54 crystals with direct gaps over 1.2 eV, it missed the refractive index measured below the gap by 3% on average, while Abbe numbers were about a quarter too high, and absorption near the edge was often only half the measured."}, "notes": ["r²SCAN misplaces the f levels of La, so the transitions from or to them are unreliable.", "The onsets share the error of HSE06's gap. In our tests on 35 oxides of early transition metals to which it gave over 4 eV, HSE06's gap was always wider than the measured one, mostly an edge of absorption, by 1.0 eV on average.", "The remaining notes are on the crystal's structure and ground state.", "In a wide-gap oxide of Ti, V, Nb, Ta, Mo or W, the gap in r²SCAN is typically 0 to 15% below the measured edge of absorption, by our tests."], "caution": "The crystal's structure or ground state is in some doubt; see the notes after the results.", "structure": {"cell": {"a": 8.482, "b": 5.816, "c": 8.754, "beta": 113.81}, "sites": [["La", "2a", 0.2022, 0, 0.0852], ["La", "2a", 0.1789, 0.5115, 0.7419], ["Ti", "2a", 0.0988, 0.4643, 0.3055], ["Ti", "2a", 0.4737, 0.9357, 0.8146], ["Ti", "2a", 0.4956, 0.7334, 0.4771], ["O", "2a", 0.0048, 0.2453, 0.1458], ["O", "2a", 0.0085, 0.724, 0.1933], ["O", "2a", 0.0263, 0.3773, 0.458], ["O", "2a", 0.3126, 0.3708, 0.0311], ["O", "2a", 0.3275, 0.8671, 0.908], ["O", "2a", 0.3466, 0.9755, 0.3924], ["O", "2a", 0.3423, 0.4632, 0.3785], ["O", "2a", 0.4073, 0.7038, 0.6655], ["O", "2a", 0.4345, 0.2205, 0.7035]], "relaxed_in": "r²SCAN", "starting_structure": "a calculated one from the Alexandria database"}, "values": {"refractive_index_at_long_wavelengths": 2.03, "electronic_permittivity": 4.13, "refractive_index_at_589_nm": 2.08, "refractive_index_at_589_nm_by_polarisation": {"perpendicular to the bc plane": 2.02, "along b": 2.09, "along c": 2.12}, "birefringence_at_long_wavelengths": 0.089, "birefringence_at_589_nm": 0.097, "abbe_number": 31, "onset_of_direct_absorption_at_1_per_μm_eV": 4.62, "onset_above_band_gap_eV": 0.22, "onset_of_direct_absorption_at_10_per_μm_eV": 5.23, "direct_absorption_at_589_nm_per_μm": 0, "efficiency_of_an_ideal_solar_cell_0.5_μm_thick_by_direct_absorption_percent": 0.0}, "ground_state": {"method": "r²SCAN", "program": "dft", "energy_above_hull_meV_per_atom": 90, "magnetic_order": "none"}, "notes_on_the_results": {"notes": ["Every transition is moved up by 1.18 eV, which makes the least direct gap 4.41 eV, as in HSE06. That is also its band gap, to within 0.02 eV.", "The transition across r²SCAN's least direct gap, at Γ, is weak: its Kane energy 2|p|²/m is 0.02 eV, as a mean over polarisations. The first transition at that point whose mean Kane energy is 1 eV or more lies 2.39 eV higher.", "Some polarisation reaches 1 per μm at 4.44 eV, and at 4.84 eV all of them do, a spread of 0.40 eV. The first polarisation lies along b and the last at 5° from c, 90° apart. In between, the strongest absorption falls back to 1.2 per μm, at 4.59 eV.", "Up to 11 eV, the mean ε₂, smoothed by 0.1 eV, has peaks of 5.5 at 7.1 eV and 6.5 at 8.7 eV.", "The remaining notes are on the crystal's structure and ground state.", "The crystal's relaxation moved far from the starting structure.", "Another structure of this formula, one from the Materials Project in space group C2, lies 60 meV per atom below the crystal."]}, "run_times": {"this_property": ["HSE06 single point with band energies (28 atoms, 18 k-points, bands at 8 k-points): 39 s on 16 vCPUs (AMD EPYC).", "r²SCAN single point with independent-particle optics (28 atoms, 48 k-points, 275 bands, k·p interpolation between the k-points): 67 s on 16 vCPUs (AMD EPYC).", "r²SCAN single point with independent-particle optics (28 atoms, 48 k-points, 1 k-point for the optics, 123 empty bands): 31 s on 16 vCPUs (AMD EPYC).", "Together these used 37 vCPU-minutes."]}}